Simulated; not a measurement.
{"formula": "LiTl2SrBr5", "space_group": "Cmc2_1", "property": "orbital make-up of the electronic states", "method": {"name": "r²SCAN+rVV10, with Löwdin's projections of the states", "program": "our DFT code", "known_error": "In our tests on 61 crystals, our DFT code and VASP agreed within 0.05 eV on a centre and 1 point on a share nine times in ten, but another choice of orbitals often changes a share by 10 to 60% of itself, and typically moves a centre by 0.1 eV, or by 0.3 for an early metal's d and 0.7 for a metal's p."}, "notes": ["Our DFT code projects the states on free atoms' orbitals, made orthogonal by Löwdin's method, and our own script averages over energy, so counts and shares are approximate.", "A shell's centre is the mean energy of the middle 80% of its filled states, over all its element's atoms, and its marks are the means around their 10% and 90% points. Its count includes its share of the bonds, so a formally empty shell has one too.", "Energies are from the valence-band top, and states are counted down to −17 eV. A shell may have gaps between its marks, so its centre is a mean and needn't be a level. Weight in a distant band can pull a mark far out, and the centre too.", "The shares of the highest filled and the lowest empty state are means over any states that are degenerate with them. Those within 0.3 eV can differ, since a flatter band nearby can outweigh that state.", "The rest of the states lies in shells that aren't named, such as most elements' outer s, or in no orbital, as between the atoms. Most metals' empty p shells aren't projected on, so their neighbours' counts and shares take in part of that weight.", "The empty d shell of Sr is projected on for the shares, and not for the counts.", "The d shell of Sr is wide enough to take in part of the neighbours' states, so its weight in the filled states can be too high.", "These states are calculated without spin–orbit coupling, which would split Br 4p and Tl 6p.", "The remaining notes are on the crystal's structure and ground state.", "Without spin–orbit coupling, the gap in r²SCAN+rVV10 of a halide of Tl or Pb is typically about 10% too narrow.", "With spin–orbit coupling a gap in r²SCAN+rVV10 is usually too narrow, so it needn't be nearer the real one than the gap without."], "structure": {"cell": {"a": 4.495, "b": 18.766, "c": 13.443}, "sites": [["Li", "4a", 0, 0.0448, 0], ["Tl", "4a", 0, 0.3764, 0.0995], ["Tl", "4a", 0, 0.3974, 0.7453], ["Sr", "4a", 0, 0.2992, 0.4041], ["Br", "4a", 0, 0.0095, 0.6661], ["Br", "4a", 0, 0.1398, 0.4198], ["Br", "4a", 0, 0.1827, 0.0557], ["Br", "4a", 0, 0.2113, 0.7539], ["Br", "4a", 0, 0.4619, 0.4124]], "relaxed_in": "r²SCAN+rVV10", "starting_structure": "a calculated one from the Alexandria database"}, "values": {"filled_shells": {"Tl 6s": {"electrons_per_atom": 2.0, "centre_eV": -3.52, "lower_mark_eV": -4.8, "upper_mark_eV": -0.5}, "Tl 6p": {"electrons_per_atom": 0.8, "centre_eV": null, "lower_mark_eV": null, "upper_mark_eV": -1.2}, "Br 4p": {"electrons_per_atom": 5.6, "centre_eV": -1.85, "lower_mark_eV": -3.0, "upper_mark_eV": -0.9}}, "shares_within_0.3_eV_of_the_valence_band_top_percent": {"Br 4p": 62, "Tl 6s": 33, "Tl 6p": 3, "Sr 4d": 1, "the rest": 1}, "shares_within_0.3_eV_of_the_conduction_band_bottom_percent": {"Tl 6p": 74, "Sr 4d": 5, "Br 4p": 4, "the rest": 17}, "shares_of_the_highest_filled_state_percent": {"Br 4p": 61, "Tl 6s": 36, "Tl 6p": 2, "the rest": 1}, "shares_of_the_lowest_empty_state_percent": {"Tl 6p": 76, "Sr 4d": 5, "Br 4p": 2, "the rest": 17}}, "ground_state": {"method": "r²SCAN+rVV10", "program": "our DFT code", "energy_above_hull_meV_per_atom": 25, "magnetic_order": "none"}, "notes_on_the_results": {"notes": ["Part of Tl 6p lies far down, among the s bands, which pull its lower mark down to −14.0 eV, and can pull its centre too, which comes out at −4.14 eV, so neither is given as a value."]}, "run_times": {"this_property": ["Our DFT code, r²SCAN+rVV10 single point with density of states, 2 runs (18 atoms, 108 k-points, 845-point k-mesh for the density of states): 1.8 to 4.3 min each on 16 vCPUs.", "Of these, the runs added for the analysis of the shells (methods run: r²SCAN+rVV10) used 69 vCPU-minutes.", "Of these, the runs added for the analysis of the band edges (methods run: r²SCAN+rVV10) used 29 vCPU-minutes.", "A calculation may also rest on runs that weren't added for it."]}}